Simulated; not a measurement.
{"formula": "Ba2PtAu3Sb4", "space_group": "P-4m2", "property": "orbital make-up of the electronic states", "method": {"name": "r²SCAN+rVV10, with Löwdin's projections of the states", "program": "our DFT code", "known_error": "In our tests on 61 crystals, our DFT code and VASP agreed within 0.05 eV on a centre and 1 point on a share nine times in ten, but another choice of orbitals often changes a share by 10 to 60% of itself, and typically moves a centre by 0.1 eV, or by 0.3 for an early metal's d and 0.7 for a metal's p."}, "notes": ["Our DFT code projects the states on free atoms' orbitals, made orthogonal by Löwdin's method, and our own script averages over energy, so counts and shares are approximate.", "A shell's centre is the mean energy of the middle 80% of its filled states, over all its element's atoms, and its marks are the means around their 10% and 90% points. Its count includes its share of the bonds, so a formally empty shell has one too.", "Energies are from the Fermi level, and states are counted down to −12 eV, or −17 for Ba 5p, Sb 5s and Sb 5p. A shell may have gaps between its marks, so its centre is a mean and needn't be a level. Weight in a distant band can pull a mark far out, and the centre too.", "Densities of states are of both spins, and are converged to about 5%, except beside narrow peaks and in dips. Those at the Fermi level are averaged over about 0.1 eV, so beside a steep edge they take in its tail.", "The rest of the states lies in shells that aren't named, such as most elements' outer s, or in no orbital, as between the atoms. Most metals' empty p shells aren't projected on, so their neighbours' counts and shares take in part of that weight.", "The empty d shell of Ba is projected on for the shares, and not for the counts.", "The d shell of Ba is wide enough to take in part of the neighbours' states, so its weight at the Fermi level can be too high."], "structure": {"cell": {"a": 4.88, "c": 10.836}, "sites": [["Ba", "2g", 0, 0.5, 0.24], ["Pt", "1a", 0, 0, 0], ["Au", "1b", 0.5, 0.5, 0], ["Au", "2g", 0, 0.5, 0.6317], ["Sb", "1c", 0.5, 0.5, 0.5], ["Sb", "1d", 0, 0, 0.5], ["Sb", "2g", 0, 0.5, 0.8817]], "relaxed_in": "r²SCAN+rVV10", "starting_structure": "a calculated one from the Alexandria database"}, "values": {"filled_shells": {"Ba 5p": {"electrons_per_atom": 6.0, "centre_eV": -13.81, "lower_mark_eV": -13.9, "upper_mark_eV": -13.2}, "Pt 5d": {"electrons_per_atom": 9.2, "centre_eV": -2.98, "lower_mark_eV": -4.5, "upper_mark_eV": -1.3}, "Au 5d": {"electrons_per_atom": 9.7, "centre_eV": -5.13, "lower_mark_eV": -6.1, "upper_mark_eV": -3.5}, "Sb 5s": {"electrons_per_atom": 1.8, "centre_eV": -9.66, "lower_mark_eV": -11.3, "upper_mark_eV": -3.1}, "Sb 5p": {"electrons_per_atom": 3.8, "centre_eV": -3.5, "lower_mark_eV": -6.6, "upper_mark_eV": -0.7}}, "states_at_the_fermi_level_per_eV_per_atom": 0.39, "mean_states_per_eV_per_atom_in_ranges_from_the_fermi_level": {"−1.5 to 0 eV": 0.45, "−0.3 to 0 eV": 0.32, "0 to 0.3 eV": 0.42, "0 to 1.5 eV": 0.3}, "shares_at_the_fermi_level_percent": {"Sb 5p": 49, "Ba 5d": 16, "Pt 5d": 11, "Au 5d": 9, "Sb 5s": 4, "the rest": 11}, "states_at_the_fermi_level_per_eV_per_atom_of_its_element": {"Ba 5d": 0.31, "Pt 5d": 0.44, "Au 5d": 0.12, "Sb 5s": 0.036, "Sb 5p": 0.48}}, "ground_state": {"method": "r²SCAN+rVV10", "program": "our DFT code", "energy_above_hull_meV_per_atom": 110, "magnetic_order": "none"}, "notes_on_the_results": {"notes": ["Within 1.5 eV of the Fermi level the density of states, per eV and atom and averaged over about 0.1 eV, is highest (0.54) at −0.75 eV. Within 1.5 eV of the Fermi level it is lowest (0.19) at +1.15 eV.", "These states are calculated without spin–orbit coupling, which would split Au 5d, Ba 5p, Pt 5d and Sb 5p."]}, "run_times": {"this_property": ["Our DFT code, r²SCAN+rVV10 single point with density of states, 2 runs (10 atoms, 196 k-points, 1,176-point k-mesh for the density of states): 55 to 74 s each on 16 vCPUs (Intel Xeon).", "Of these, the runs added for the analysis of the shells (methods run: r²SCAN+rVV10) used 20 vCPU-minutes.", "Of these, the runs added for the analysis of the Fermi level (methods run: r²SCAN+rVV10) used 15 vCPU-minutes.", "A calculation may also rest on runs that weren't added for it."]}}